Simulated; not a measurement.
{"formula": "Rb2NiS2", "space_group": "Immm", "property": "spin–orbit splittings at the band edges", "method": {"name": "r²SCAN with spin–orbit coupling", "program": "dft", "known_error": "In our tests on 11 semiconductors with no atom heavier than tellurium, r²SCAN's split-off energies were typically 5% under the measured ones (in Carrier and Wei, arXiv:cond-mat/0403409), while its gaps are usually too narrow, and its spin splittings have had only one test against measurement (Sakano et al., arXiv:1205.3005)."}, "notes": ["The bands, and so the gap, were made self-consistent with spin–orbit coupling, with no atom moved.", "The crystal has an inversion, which with time reversal keeps every level twofold, so no band's spins are split.", "Coordinates of k are in the reciprocal axes of the conventional cell."], "caution": "The crystal's structure or ground state is in some doubt; see the notes after the results.", "structure": {"cell": {"a": 3.436, "b": 7.238, "c": 9.772}, "sites": [["Rb", "4i", 0, 0, 0.3104], ["Ni", "2b", 0, 0.5, 0.5], ["S", "4g", 0, 0.1997, 0]], "relaxed_in": "r²SCAN+rVV10", "starting_structure": "a calculated one from the Alexandria database"}, "values": {"r²SCAN_gap_without_the_coupling_eV": 0.98, "r²SCAN_gap_with_the_coupling_eV": 0.98, "valence_top_at": "Γ", "conduction_bottom_at": "near k = (0.26, 0.52, 0)", "valence_spin_splitting_meV": 0, "valence_spin_splitting_coefficient_α_eV_Å": 0, "conduction_spin_splitting_meV": 0, "conduction_spin_splitting_coefficient_α_eV_Å": 0}, "ground_state": {"method": "r²SCAN+rVV10", "program": "dft", "energy_above_hull_meV_per_atom": 3, "magnetic_order": "none"}, "notes_on_the_results": {"notes": ["Without the coupling, neither edge is a threefold level that lies clear of the other bands, so no split-off energy is given.", "The remaining notes are on the crystal's structure and ground state.", "Learned potentials relaxed some other structures of this formula and put them higher, and DFT didn't calculate them, so one may still be lower.", "At its size, the gap in r²SCAN+rVV10 is typically 20 to 40% too narrow, by our tests, and can be under half the real one."]}, "run_times": {"this_property": ["r²SCAN single point, 2 runs (5 atoms): 6 s (80 k-points) and 10 s (324 k-points) on 4 vCPUs (Intel Xeon).", "r²SCAN single point with band energies, 2 runs (5 atoms, 288 k-points): 11 s (bands at 49 k-points) and 14 s (bands at 194 k-points) on 4 vCPUs (Intel Xeon).", "r²SCAN+SOC single point with band energies (5 atoms, 135 k-points, with a search for the band edges over many further k-points): 8 s on 16 vCPUs (Intel Xeon).", "Together these used 4.9 vCPU-minutes."]}}